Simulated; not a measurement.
{"material": "amorphous Hf₈₃Pb₁₂Si₅ oxide", "nominal_atomic_percent": {"Hf": 28.82, "O": 65.28, "Pb": 4.17, "Si": 1.74}, "how_its_cells_were_made": "The learned potential PET-MAD-S 1.6 cooled 6 melts of about 101 atoms (starting temperature 4300 to 4500 K) at 95 to 99 K/ps, with its pressure corrected to DFT's, to 45% of their starting temperature, and then to 300 K in a few ps. VASP, in r²SCAN+rVV10 without spin, then relaxed each glass's atoms and volume at 0 K. Springs kept the hot anions from pairing. So fast a quench leaves more disorder than a real glass has, and the composition may really crystallise or unmix.", "cell": "Number 5 of 6. One cell's values scatter about the glass's.", "atoms_in_the_cell": {"Hf": 29, "O": 66, "Pb": 4, "Si": 2}, "structure": {"method": "A learned potential's quench, last relaxed in r²SCAN+rVV10 by our DFT code.", "cubic_cell_side_angstrom": 11.065, "positions_angstrom": {"Hf": [[9.77, 10.09, 2.62], [10.13, 8.59, 10.81], [5.12, 5.06, 1.0], [10.28, 10.61, 8.31], [8.42, 4.29, 4.54], [2.34, 3.23, 10.86], [4.6, 1.16, 10.56], [6.42, 6.81, 5.39], [1.85, 8.44, 2.45], [7.02, 2.92, 10.66], [2.68, 7.18, 5.34], [0.12, 9.43, 5.53], [7.28, 8.19, 8.57], [8.17, 6.12, 1.86], [7.89, 9.71, 5.27], [4.46, 8.58, 10.55], [10.4, 1.35, 0.33], [4.76, 9.91, 3.61], [9.53, 6.34, 6.88], [0.11, 1.82, 3.63], [4.28, 6.53, 8.17], [0.3, 5.57, 3.45], [2.26, 6.33, 0.03], [6.53, 4.25, 7.44], [7.44, 1.31, 2.39], [1.05, 7.37, 8.32], [5.45, 1.71, 4.96], [7.06, 0.73, 7.61], [3.06, 3.78, 3.52]], "O": [[9.54, 4.87, 2.69], [2.04, 8.74, 6.49], [2.83, 7.67, 9.33], [7.17, 4.6, 0.85], [7.98, 7.72, 6.28], [8.73, 6.74, 8.73], [0.35, 9.17, 9.29], [3.98, 10.42, 10.22], [4.44, 6.3, 10.54], [3.92, 3.03, 5.12], [5.17, 8.31, 8.66], [2.45, 6.21, 7.2], [8.89, 1.2, 7.94], [5.01, 3.42, 10.89], [9.98, 2.69, 4.95], [9.29, 6.81, 0.37], [6.2, 1.34, 0.81], [8.61, 4.39, 6.66], [4.54, 7.03, 6.06], [4.29, 11.06, 5.28], [8.86, 9.37, 9.29], [6.18, 6.86, 1.6], [10.18, 5.61, 5.07], [2.31, 1.69, 3.48], [0.47, 3.03, 0.19], [2.93, 10.36, 2.45], [3.24, 1.66, 1.06], [5.55, 0.73, 3.19], [7.63, 3.8, 9.03], [0.23, 10.82, 3.99], [2.25, 5.4, 4.42], [11.04, 5.6, 7.97], [3.02, 8.05, 0.87], [0.9, 3.68, 3.16], [6.61, 8.47, 10.67], [6.19, 1.35, 9.33], [10.89, 0.94, 9.56], [6.18, 8.73, 4.51], [0.75, 10.94, 6.93], [4.6, 4.53, 8.03], [1.24, 6.51, 1.89], [7.91, 10.63, 3.29], [0.47, 6.9, 10.28], [9.56, 8.89, 4.27], [6.51, 4.76, 5.46], [4.79, 4.45, 2.85], [6.03, 2.36, 6.85], [6.96, 9.81, 7.38], [2.17, 4.8, 9.66], [7.26, 2.74, 3.76], [3.14, 2.06, 9.41], [0.94, 7.75, 4.22], [2.94, 4.66, 1.14], [6.37, 6.33, 7.65], [9.58, 10.47, 0.57], [7.08, 0.5, 5.56], [7.66, 6.15, 3.84], [8.16, 8.41, 1.88], [8.59, 2.2, 0.53], [0.85, 0.73, 1.62], [0.09, 8.89, 1.6], [5.45, 9.37, 1.64], [3.49, 8.27, 3.8], [9.63, 1.24, 2.53], [9.5, 10.2, 6.42], [10.74, 7.94, 6.9]], "Pb": [[9.9, 5.09, 10.02], [2.68, 3.63, 7.53], [3.0, 10.62, 7.33], [10.27, 2.85, 7.24]], "Si": [[6.68, 8.4, 1.25], [2.39, 0.78, 2.13]]}}, "density": {"method": "The volume that VASP's r²SCAN+rVV10 gave after the learned potential's quench.", "known_error": "It was 4% from the measured density (root mean square) in 45 oxide glasses and dense films.", "g_per_cm3": 8.72}, "thermal_conductivity": {"method": "Calculated by the harmonic theory of Allen and Feldman, in r²SCAN+rVV10 without spin, by our plane-wave PAW DFT code. That relaxed the cell's atoms again at its volume, to 0.003 eV/Å, and found its force constants by perturbation theory, at 500 eV and Γ. They were interpolated to 4×4×4 wavevectors, with the long-ranged forces of the Born charges. A mode's diffusivity sums its couplings to the others by the heat flux, and we gave that sum's delta function a Gaussian's standard deviation of 1.1 meV, which is four spacings of the lower half of the modes. The modes have Bose–Einstein statistics, and the structure is frozen at every temperature. Anharmonicity, the long free paths of sound waves, any electrons' heat and a film's interfaces are left out.", "known_error": "It usually reads low, and it failed its check on films. For about 55 bulk oxide glasses at room temperature, it gave a median 0.8 of the measured value, and 0.65 to 1.1 for eight in ten. About a quarter of those were measured as diffusivities, which we multiplied by our own heat capacities. For 19 oxide and nitride films the median was 0.8 too, but that range was 0.5 to 1.6, and it predicted the changes between one laboratory's films no better than assuming none. In–Zn and In–Ga–Zn oxides read 0.45 to 0.75, and no oxide of Hf or Zr could be checked. Other temperatures are nearly unchecked, and the cold values can be much lower still, as Si₃N₄'s was at 100 K.", "at_300_k_w_per_m_k": 0.684, "along_x_y_and_z_at_300_k_w_per_m_k": [0.699, 0.667, 0.686], "by_temperature_w_per_m_k": {"100 K": 0.339, "150 K": 0.463, "200 K": 0.56, "250 K": 0.632, "300 K": 0.684, "400 K": 0.75, "500 K": 0.787, "600 K": 0.809}}, "dielectric_response": {"method": "Perturbation theory in r²SCAN+rVV10 by our DFT code, on a shifted 2×2×2 mesh, with the ions' part from the harmonic modes at Γ. One soft mode can dominate that part in a cell.", "known_error": "These weren't themselves checked against measurements. In 356 oxide cells both constants were a median 2% above those of a method in VASP, whose static constant erred by about 25% against measured oxides. That one was 1.6 to 1.8 times too high for five of nine films with much La or Zr, and only 0.4 to 0.6 of the four highest measured constants, those of Nb₂O₅, SrTa₂O₆, LaLuO₃ and a bismuth borate.", "electronic_dielectric_constant": 4.21, "static_dielectric_constant": 16.5, "mean_born_charges_e": {"Hf": 4.92, "O": -2.45, "Pb": 3.04, "Si": 3.44}}, "run_times": ["r²SCAN+rVV10 relaxation, perturbation theory with a field and Allen–Feldman sums in our DFT code (101 atoms): 811 s on 16 vCPUs (AMD EPYC)."]}